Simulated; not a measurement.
{"formula": "NaCe2TaO6", "space_group": "P2_1/c", "property": "relaxed structure and formation energy", "method": {"name": "r²SCAN+U (U = 1 eV on Ce)", "program": "dft", "known_error": "On oxides and halides of Ce and uranium in our tests, it missed measured formation enthalpies by 0.04 eV per atom on average."}, "notes": ["A learned potential took the relaxation's first steps, and DFT finished it. No distortion of lower symmetry was looked for, except any that an order of spins or orbitals brings, so the crystal may be unstable against one.", "The values with spin–orbit coupling rest on a further run, with no atom moved and the spins started along c. All the others leave it out.", "The hull is built from a list of measured and predicted phases of these elements, in the same method. Most of those were relaxed by a learned potential and then loosely by DFT, which in a few left the potential's cell as it was.", "The energies of the metals with a U, and of O₂, F₂ and Cl₂, each have a shift that is fitted to measured formation enthalpies.", "A label such as O1 counts that element's sites, in the structure's order.", "The formation energy is relative to bcc Na, Ce's fitted energy, bcc Ta and O₂'s fitted energy.", "Our list of phases has no other structure of this formula, so none was compared.", "The electrons with a U may settle in several states, and this is the lowest that a search found in this cell. The moment on Ce is the spin alone, without the orbital moment, which opposes the spin and is usually larger.", "The formation energy isn't corrected for spin–orbit coupling.", "In our tests on UO₂, CeO₂ and CeF₃, the gap in r²SCAN+U was about 1 to 3 eV too narrow (against the measured gaps in Chen and Kaltsoyannis, J. Phys. Chem. C 126, 11426, 2022; Lukens et al., Chemical Science, 2023; and Itoh et al., Journal of Luminescence, 2009).", "r²SCAN+U can choose the wrong magnetic order, or give one to a crystal that really has none."], "caution": "Some of these results are doubtful; see the notes after them.", "structure": {"cell": {"a": 5.651, "b": 5.957, "c": 9.83, "beta": 124.1}, "sites": [["Na", "2a", 0, 0, 0], ["Ce", "4e", 0.2277, 0.0572, 0.7443], ["Ta", "2d", 0.5, 0, 0.5], ["O", "4e", 0.1591, 0.1732, 0.448], ["O", "4e", 0.2614, 0.7213, 0.427], ["O", "4e", 0.3947, 0.0568, 0.2727]], "relaxed_in": "r²SCAN+U (U = 1 eV on Ce)", "before_relaxation": {"source": "a calculated one from the Open Quantum Materials Database", "space_group": "P2_1/c", "cell": {"a": 5.652, "b": 5.976, "c": 9.792, "beta": 124.13}, "sites": [["Na", "2a", 0, 0, 0], ["Ce", "4e", 0.2275, 0.0635, 0.746], ["Ta", "2d", 0.5, 0, 0.5], ["O", "4e", 0.1599, 0.1764, 0.4486], ["O", "4e", 0.2621, 0.7197, 0.4316], ["O", "4e", 0.3867, 0.05, 0.269]]}}, "values": {"formation_energy_eV_per_atom": -3.426, "energy_above_hull_meV_per_atom": 13, "band_gap_eV": 1.52, "gap_is_direct": true, "least_direct_gap_eV": 1.52, "density_g_per_cm3": 7.03, "volume_Å3_per_atom": 13.7, "magnetic_order": "ferromagnetic", "kind_of_order_is_decided_in_this_method": false, "net_moment_μB_per_formula_unit": 2.0, "band_gap_with_spin_orbit_eV": 1.49, "dimensions_of_bonding": 3, "is_polar": false, "nearest_neighbours_Å": {"Ta–O": 1.98, "Na–O": 2.32, "Ce–O": 2.33}, "neighbours": {"Na": "6 O (2 at 2.32, 2 at 2.36 and 2 at 2.37 Å) [NaO₆ octahedron, angles 84 to 96°]", "Ce": "8 O at 2.33 to 3.04 Å [1 more O at 3.49 Å]", "Ta": "6 O (2 at 1.98, 2 at 1.99 and 2 at 2.00 Å) [TaO₆ octahedron]", "O1": "1 Ta at 1.98 Å, 1 Na at 2.32 Å and 3 Ce (1 at 2.37, 1 at 2.76 and 1 at 2.80 Å)", "O2": "1 Ta at 2.00 Å, 1 Na at 2.37 Å and 3 Ce (1 at 2.37, 1 at 2.64 and 1 at 3.04 Å)", "O3": "1 Ta at 1.99 Å, 2 Ce at 2.33 and 2.44 Å and 1 Na at 2.36 Å"}, "shortest_distances_of_other_pairs_Å": {"Na–Ce": 3.3, "Ce–Ta": 3.36, "Ce–Ce": 3.98}, "lowest_mixture_of_other_formulas": [{"formula": "Ce3TaO7", "space_group": "Cmcm", "share_of_atoms": 0.733, "formation_energy_eV_per_atom": -3.746, "structure_is_from": "the Materials Project"}, {"formula": "Na3TaO4", "space_group": "C2/m", "share_of_atoms": 0.267, "formation_energy_eV_per_atom": -2.595, "structure_is_by_analogy": true}], "energy_above_that_mixture_meV_per_atom": 13}, "notes_on_the_results": {"notes": ["Through its 6 O, Na shares faces with 2 Ce, edges with 4 Ce, and corners with 2 Ce and 6 Ta. Through its 8 O, Ce shares faces with 1 Na and 1 Ta, edges with 2 Na, 4 Ce and 2 Ta, and corners with 1 Na, 6 Ce and 1 Ta. Through its 6 O, Ta shares faces with 2 Ce, edges with 4 Ce, and corners with 6 Na and 2 Ce.", "The relaxed crystal is itself among the listed phases, one built by analogy with a form of NaLa₂TaO₆.", "The magnetic order is undecided, since the lowest states are too close to rank with confidence.", "The gap depends on the order: in r²SCAN+U and on the same k-points, another state, with opposed spins and no net moment, has a gap that is 0.14 eV wider.", "Occupations of the f shells' natural orbitals, out of 1 for each spin, with U = 1 eV on Ce: Ce, majority 1.00, 0.03 × 2, 0.02 × 2, 0.01 × 2 and minority 0.02 × 3, 0.01 × 4.", "The band gap is direct, at Γ. Both edges of the gap belong to the majority spin."]}, "run_times": {"relaxation_and_ground_state": ["The learned potential PET-MAD, first guess at the structure, which DFT may not use (20 atoms): 12 s on 4 vCPUs (AMD EPYC).", "r²SCAN+U single point, 11 runs (20 atoms): from 66 s (24 k-points, spin-polarised, light settings) to 14 min (36 k-points, spin-polarised) on 4 vCPUs (Intel Xeon), summing to 61 min.", "r²SCAN+U single point, 13 runs (spin-polarised): from 67 s (40 atoms, 12 k-points, light settings) to 15 min (20 atoms, 150 k-points) on 16 vCPUs, summing to 63 min.", "r²SCAN+U search for the lowest filling of the orbitals, 2 runs (20 atoms, 12 k-points, spin-polarised, light settings): 3.8 to 3.9 min each on 4 vCPUs (Intel Xeon).", "r²SCAN+U relaxation (20 atoms, 36 k-points, spin-polarised, 8 steps): 6.3 min on 16 vCPUs (Intel Xeon).", "r²SCAN+U single point with band energies, 3 runs (20 atoms, spin-polarised): from 43 s (24 k-points, bands at 17 k-points) to 2.3 min (150 k-points, bands at 97 k-points) on 16 vCPUs (Intel Xeon), summing to 4.7 min.", "r²SCAN+U+SOC single point with band energies (20 atoms, 24 k-points, bands at 17 k-points): 3.5 min on 16 vCPUs (Intel Xeon).", "Together these used 25 vCPU-hours."]}}